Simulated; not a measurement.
{"formula": "KF·4H2O", "space_group": "P2_1/c", "property": "orbital make-up of the electronic states", "method": {"name": "r²SCAN+rVV10, with Löwdin's projections of the states", "program": "our DFT code", "known_error": "In our tests on 61 crystals, our DFT code and VASP agreed within 0.05 eV on a centre and 1 point on a share nine times in ten, but another choice of orbitals often changes a share by 10 to 60% of itself, and typically moves a centre by 0.1 eV, or by 0.3 for an early metal's d and 0.7 for a metal's p."}, "notes": ["Our DFT code projects the states on free atoms' orbitals, made orthogonal by Löwdin's method, and our own script averages over energy, so counts and shares are approximate.", "A shell's centre is the mean energy of the middle 80% of its filled states, over all its element's atoms, and its marks are the means around their 10% and 90% points. Its count includes its share of the bonds, so a formally empty shell has one too.", "What a shell has below the lowest energy that is counted, as in the 2s bands of N, O and F, is left out, so its count can be short.", "Energies are from the valence-band top, and states are counted down to −12 eV, or −17 for K 3p. A shell may have gaps between its marks, so its centre is a mean and needn't be a level. Weight in a distant band can pull a mark far out, and the centre too.", "The shares of the highest filled and the lowest empty state are means over any states that are degenerate with them. Those within 0.3 eV can differ, since a flatter band nearby can outweigh that state.", "The remaining notes are on the crystal's structure and ground state.", "The gap in r²SCAN+rVV10 is typically 20 to 30% too narrow, by our tests."], "caution": "Some of these results are doubtful; see the notes after them.", "structure": {"cell": {"a": 6.69, "b": 13.091, "c": 6.545, "beta": 90.5}, "sites": [["K", "4e", 0.1644, 0.1307, 0.5002], ["O", "4e", 0.0458, 0.1745, 0.108], ["O", "4e", 0.2143, 0.5691, 0.8885], ["O", "4e", 0.3016, 0.062, 0.8725], ["O", "4e", 0.4631, 0.6856, 0.1373], ["H", "4e", 0.0907, 0.6614, 0.4375], ["H", "4e", 0.1299, 0.1304, 0.0231], ["H", "4e", 0.2524, 0.5887, 0.7508], ["H", "4e", 0.3079, 0.6063, 0.9774], ["H", "4e", 0.304, 0.5097, 0.4141], ["H", "4e", 0.4334, 0.088, 0.9122], ["H", "4e", 0.4088, 0.7469, 0.6048], ["H", "4e", 0.4182, 0.6693, 0.2753], ["F", "4e", 0.337, 0.6314, 0.5098]], "relaxed_in": "r²SCAN+rVV10", "starting_structure": "a measured one from the Crystallography Open Database"}, "values": {"filled_shells": {"K 3p": {"electrons_per_atom": 6.0, "centre_eV": -9.74, "lower_mark_eV": -9.8, "upper_mark_eV": -9.7}, "O 2p": {"electrons_per_atom": 5.1, "centre_eV": -2.37, "lower_mark_eV": -6.1, "upper_mark_eV": -0.1}, "H 1s": {"electrons_per_atom": 0.4, "centre_eV": -5.66, "lower_mark_eV": -6.4, "upper_mark_eV": -2.9}, "F 2p": {"electrons_per_atom": 5.7, "centre_eV": -1.85, "lower_mark_eV": -4.2, "upper_mark_eV": -1.2}}, "shares_within_0.3_eV_of_the_valence_band_top_percent": {"O 2p": 97, "F 2p": 1, "the rest": 2}, "shares_within_0.3_eV_of_the_conduction_band_bottom_percent": {"H 1s": 29, "O 2p": 3, "the rest": 68}, "shares_of_the_highest_filled_state_percent": {"O 2p": 97, "F 2p": 1, "the rest": 2}, "shares_of_the_lowest_empty_state_percent": {"H 1s": 27, "O 2p": 2, "the rest": 71}}, "ground_state": {"method": "r²SCAN+rVV10", "program": "our DFT code", "energy_above_hull_meV_per_atom": 0, "magnetic_order": "none"}, "notes_on_the_results": {"notes": ["The highest energy at which K 3p holds most of the states is −9.66 eV, and the next band begins 3.10 eV above that.", "The rest of the states lies in shells that aren't named, such as most elements' outer s, or in no orbital, as between the atoms. At the conduction-band bottom it is so large that the named shells are a poor description. Most metals' empty p shells aren't projected on, so their neighbours' counts and shares take in part of that weight."]}, "run_times": {"this_property": ["Our DFT code, r²SCAN+rVV10 single point with density of states (56 atoms, 48 k-points, 405-point k-mesh for the density of states): 72 s on 16 vCPUs (AMD EPYC)."]}}